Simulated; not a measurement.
{"series": "Capture at the (-3/-4) level of Ta on a cation's site, in several hosts", "what_changes": "the host", "about": "These values are gathered from the members' own records, and the series may have further members that aren't given here. A pair of members is compared in the methods that have both. The methods disagree on it if two put it in opposite orders, each by more than any stated margin, and it's otherwise too close to tell if one is within that margin. Signs are counted likewise. A percentage is null where the mean size is within the margin. Agreement between methods doesn't show that they're right.", "quantities": [{"quantity": "the level above the valence band, in eV", "methods_and_checks": ["DFT, in supercells of 120 to 224 sites, with the screened hybrid HSE06, r²SCAN with 1/ε∞ of exact exchange (DD-r²SCAN), the middle-range hybrid HISS and plain r²SCAN. Each has its own band edges and its own curves, along the line between the two charges' minima. A small v is a vacancy. HSE06's levels passed their lab check, missing 55 measured ones, mostly in Si, Ge and GaN, by 0.13 eV on average (10% of the gap), while HISS's and r²SCAN's failed it. HSE06's differences within a host missed by 0.14 eV, nearly their own mean size, its only three in oxides were about 0.4 eV too shallow, and no gate oxide or silicon nitride was checked."], "members": [{"member": "Ta_Hf in Hf₀.₅Zr₀.₅O₂ in hafnia's polar orthorhombic form, with Hf and Zr in alternate (001) planes", "note": "Its own record has further notes. It's outside the gap in r²SCAN.", "HSE06": 5.44, "DD-r²SCAN": 5.81, "HISS": 6.16, "r²SCAN": 4.63}, {"member": "Ta_Hf in polar orthorhombic HfO₂", "HSE06": 5.54, "DD-r²SCAN": 5.95, "HISS": 6.27, "r²SCAN": 4.7}], "agreement": {"margin": 0.03, "all methods": {"on_each_member's_sign": {"agree": 2, "disagree": 0}, "on_each_pair's_order": {"disagree": 0}}, "DD-r²SCAN against HSE06": {"on_each_member's_sign": {"agree": 2, "disagree": 0}, "on_each_pair's_order": {"disagree": 0}, "mean_difference": 0.39, "mean_absolute_difference_as_percent_of_the_mean_size": 7.1, "mean_absolute_difference_in_changes_between_members_as_percent_of_their_mean_size": 40.0}, "HISS against HSE06": {"on_each_member's_sign": {"agree": 2, "disagree": 0}, "on_each_pair's_order": {"disagree": 0}, "mean_difference": 0.725, "mean_absolute_difference_as_percent_of_the_mean_size": 13.2, "mean_absolute_difference_in_changes_between_members_as_percent_of_their_mean_size": 10.0}, "r²SCAN against HSE06": {"on_each_member's_sign": {"agree": 2, "disagree": 0}, "on_each_pair's_order": {"disagree": 0}, "mean_difference": -0.825, "mean_absolute_difference_as_percent_of_the_mean_size": 15.0, "mean_absolute_difference_in_changes_between_members_as_percent_of_their_mean_size": 30.0}}}, {"quantity": "the mean of the two charges' relaxation energies, in eV", "methods_and_checks": ["DFT, in supercells of 120 to 224 sites, with the screened hybrid HSE06, r²SCAN with 1/ε∞ of exact exchange (DD-r²SCAN), the middle-range hybrid HISS and plain r²SCAN. Each has its own band edges and its own curves, along the line between the two charges' minima. A small v is a vacancy. These missed their lab check: 20 in HSE06, mostly in GaN, were too large by 0.17 eV on average (53% of their mean), as an offset and not a factor, though changes within a host were good to 28%."], "members": [{"member": "Ta_Hf in Hf₀.₅Zr₀.₅O₂ in hafnia's polar orthorhombic form, with Hf and Zr in alternate (001) planes", "note": "Its own record has further notes. HSE06's, DD-r²SCAN's and r²SCAN's rest on an extended curve.", "HSE06": 0.99, "DD-r²SCAN": 1.05, "HISS": 1.06, "r²SCAN": 0.92}, {"member": "Ta_Hf in polar orthorhombic HfO₂", "note": "r²SCAN's rests on an extended curve.", "HSE06": 1.08, "DD-r²SCAN": 1.14, "HISS": 1.17, "r²SCAN": 1.02}], "agreement": {"margin": 0.03, "all methods": {"on_each_member's_sign": {"agree": 2, "disagree": 0}, "on_each_pair's_order": {"disagree": 0}}, "DD-r²SCAN against HSE06": {"on_each_member's_sign": {"agree": 2, "disagree": 0}, "on_each_pair's_order": {"disagree": 0}, "mean_difference": 0.06, "mean_absolute_difference_as_percent_of_the_mean_size": 5.8, "mean_absolute_difference_in_changes_between_members_as_percent_of_their_mean_size": 0.0}, "HISS against HSE06": {"on_each_member's_sign": {"agree": 2, "disagree": 0}, "on_each_pair's_order": {"disagree": 0}, "mean_difference": 0.08, "mean_absolute_difference_as_percent_of_the_mean_size": 7.7, "mean_absolute_difference_in_changes_between_members_as_percent_of_their_mean_size": 22.2}, "r²SCAN against HSE06": {"on_each_member's_sign": {"agree": 2, "disagree": 0}, "on_each_pair's_order": {"disagree": 0}, "mean_difference": -0.065, "mean_absolute_difference_as_percent_of_the_mean_size": 6.3, "mean_absolute_difference_in_changes_between_members_as_percent_of_their_mean_size": 11.1}}}, {"quantity": "the classical barrier to capturing an electron, in eV, where the level is in the gap and the curves give one under 2.5", "methods_and_checks": ["DFT, in supercells of 120 to 224 sites, with the screened hybrid HSE06, r²SCAN with 1/ε∞ of exact exchange (DD-r²SCAN), the middle-range hybrid HISS and plain r²SCAN. Each has its own band edges and its own curves, along the line between the two charges' minima. A small v is a vacancy. These missed their lab check: half of 16 in HSE06 were 0.12 to 2.3 eV where the measured activation energy is under 0.09, so a high one doesn't show that the real capture is slow."], "members": [{"member": "Ta_Hf in Hf₀.₅Zr₀.₅O₂ in hafnia's polar orthorhombic form, with Hf and Zr in alternate (001) planes", "note": "Its own record has further notes. DD-r²SCAN's and HISS's rest on an extended curve.", "DD-r²SCAN": 0.06}, {"member": "Ta_Hf in polar orthorhombic HfO₂", "HSE06": 0.08, "DD-r²SCAN": 0.0, "HISS": 0.04}]}]}